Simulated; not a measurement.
{"formula": "KPb2ScCl8", "space_group": "P2/m", "property": "refractive index and optical absorption", "method": {"name": "r²SCAN with spin–orbit coupling, by independent particles, with the shift that would give HSE06's gap without the coupling, and without excitons, local fields or phonons", "program": "dft", "known_error": "In our tests it missed 15 measured gaps of compounds of Tl, Pb or Bi by 0.4 eV on average, mostly too low, and eight refractive indices were 4% too high."}, "notes": ["Each transition is smeared by 0.1 eV, which limits how well an onset is placed.", "If this is a halide perovskite, its gap with the coupling is far too narrow: in our tests by 0.5 eV with germanium, and in static cubic cells by 1.1 to 2.1 with tin and 1.5 with lead.", "The remaining notes are on the crystal's structure and ground state.", "The gap of a halide in r²SCAN+rVV10 is typically 25 to 35% too narrow, by our tests.", "With spin–orbit coupling a gap in r²SCAN+rVV10 is usually too narrow, so it needn't be nearer the real one than the gap without."], "values": {"refractive_index_at_long_wavelengths": 1.89, "electronic_permittivity": 3.58, "refractive_index_at_589_nm": 1.95, "refractive_index_at_589_nm_by_polarisation": {"at 35° from c": 1.92, "at 36° from a": 1.97, "along b": 1.97}, "birefringence_at_long_wavelengths": 0.043, "birefringence_at_589_nm": 0.044, "abbe_number": 20, "onset_of_direct_absorption_at_1_per_μm_eV": 4.19, "onset_above_band_gap_eV": 0.23, "onset_of_direct_absorption_at_10_per_μm_eV": 4.4, "direct_absorption_at_589_nm_per_μm": 0, "efficiency_of_an_ideal_solar_cell_0.5_μm_thick_by_direct_absorption_percent": 0.0}, "structure": {"cell": {"a": 6.307, "b": 8.572, "c": 6.591, "beta": 90.87}, "sites": [["K", "1a", 0, 0, 0], ["Pb", "2l", 0.5, 0.2553, 0.5], ["Sc", "1b", 0, 0.5, 0], ["Cl", "2m", 0.2597, 0, 0.6249], ["Cl", "2n", 0.215, 0.5, 0.6816], ["Cl", "4o", 0.2368, 0.2922, 0.1397]], "relaxed_in": "r²SCAN+rVV10", "starting_structure": "a calculated one from the Alexandria database"}, "ground_state": {"method": "r²SCAN+rVV10", "program": "dft", "energy_above_hull_meV_per_atom": 64, "magnetic_order": "none"}, "notes_on_the_results": {"notes": ["Every transition is moved up by 0.84 eV, which without the coupling would make the least direct gap 4.33 eV, as in HSE06. The coupling narrows r²SCAN's least direct gap by 0.36 eV, to 3.13 eV, which the shift makes 3.97 eV. It narrows r²SCAN's band gap by 0.25 eV, and the same change turns the 4.21 eV in HSE06 into 3.96 eV.", "Some polarisation reaches 1 per μm at 4.12 eV, and at 4.30 eV all of them do, a spread of 0.19 eV. The first polarisation lies at 29° from c and the last along b, 90° apart.", "Up to 11 eV, the mean ε₂, smoothed by 0.1 eV, has peaks of 4.2 at 6.0 eV and 4.3 at 7.3 eV.", "Without the coupling, by the same functional and shift, absorption would reach 1 per μm at 4.37 eV, which is 0.16 eV above its band gap of 4.21 eV; the spread between polarisations would be 0.28 eV; the index at 589 nm would be 1.92; the Abbe number would be 23.2; a film's efficiency would be 0.0%.", "HSE06's own gap with the coupling is 3.76 eV, where this spectrum takes 3.96."]}, "run_times": {"this_property": ["r²SCAN single point, 2 runs (12 atoms): 14 s (36 k-points) and 25 s (96 k-points) on 4 vCPUs (Intel Xeon).", "r²SCAN single point with band energies (12 atoms, 36 k-points, bands at 89 k-points): 11 s on 16 vCPUs (Intel Xeon).", "r²SCAN single point with band energies, 2 runs (12 atoms, 36 k-points): 15 s (bands at 10 k-points) and 25 s (bands at 31 k-points) on 4 vCPUs (Intel Xeon).", "HSE06 single point with band energies (12 atoms, 16 k-points, bands at 7 k-points): 14 s on 16 vCPUs (Intel Xeon).", "r²SCAN+SOC single point with band energies (12 atoms, 36 k-points, with a search for the band edges over many further k-points): 18 s on 16 vCPUs (Intel Xeon).", "r²SCAN+SOC single point with independent-particle optics (12 atoms, 36 k-points, 972-point k-mesh for the optics, 240 bands): 11 min on 16 vCPUs (Intel Xeon).", "r²SCAN single point with independent-particle optics (12 atoms, 36 k-points, 972-point k-mesh for the optics, 120 bands): 85 s on 16 vCPUs (Intel Xeon).", "r²SCAN single point with independent-particle optics (12 atoms, 54 k-points, 120 bands, k·p interpolation between the k-points): 79 s on 4 vCPUs (Intel Xeon).", "Together these used 3.6 vCPU-hours."]}}